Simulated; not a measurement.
{"formula": "Bi4Ge3O12", "space_group": "I-43d", "property": "second-order optical susceptibility", "method": {"name": "r²SCAN perturbation theory to third order, for the electrons at low frequency with the ions held", "program": "The DFT code, with our own scripts for the figures over directions", "known_error": "In our tests on 17 crystals with gaps over 1.5 eV in r²SCAN, a main entry was typically 15% from the one measured with infrared light and at worst 3 times it, in NaNO₂, and small entries were far rougher."}, "notes": ["The response has local fields but no excitons, and keeps r²SCAN's own gap, which is about 4.3 eV on its k-mesh, though a mesh can miss the band edges.", "d is half of χ⁽²⁾, in Voigt's notation with x, y and z along a, b and c. Symmetry, and Kleinman's at low frequency, gives the entries that aren't listed, and all change sign in the inverted crystal.", "A powder's d is Kurtz and Perry's root mean square over orientations, which ignores phase matching. The largest d is a size, without its sign.", "A direction in square brackets is a lattice vector's.", "The tests that give the known error had no compound of Bi.", "The values leave out spin–orbit coupling.", "The remaining notes are on the crystal's structure and ground state.", "With spin–orbit coupling a gap in r²SCAN is usually too narrow, so it needn't be nearer the real one than the gap without."], "caution": "The crystal's structure or ground state is in some doubt; see the notes after the results.", "values": {"powder_d_pm_per_V": 1.58, "largest_d_with_pump_and_harmonic_polarised_alike_pm_per_V": 2.16, "light_polarised_for_that_d": "along [111]", "d_pm_per_V": {"d14": 1.87}, "refractive_index": 2.051, "miller_ratio_pm_per_V": 0.048}, "measured": ["Measured: refractive index 2.15 (298 K).", "Measured: refractive index 2.15 (undoped).", "Measured: refractive index 2.15 (mean index)."], "structure": {"cell": {"a": 10.543}, "sites": [["Bi", "16c", 0.0865, 0.0865, 0.0865], ["Ge", "12a", 0.375, 0, 0.25], ["O", "48e", 0.0383, 0.1238, 0.6804]], "relaxed_in": "r²SCAN", "starting_structure": "a measured one from the Crystallography Open Database"}, "ground_state": {"method": "r²SCAN", "program": "dft", "energy_above_hull_meV_per_atom": 0, "magnetic_order": "none"}, "notes_on_the_results": {"notes": ["Miller's ratio is the powder's d over the cube of the mean linear susceptibility. The run bounds its own numerical error at 0.04 pm/V in an entry of d.", "The remaining notes are on the crystal's structure and ground state.", "The ground state's band edges weren't searched for again with spin–orbit coupling, so its gap with that may be too wide.", "Without spin–orbit coupling, a wide gap in r²SCAN of an oxide of Bi is typically within about 10% of the measured edge of absorption."]}, "run_times": {"this_property": ["r²SCAN DFPT Raman tensors and χ⁽²⁾ with their ground state (38 atoms, 2×2×2 k-mesh, 4×4×4 k-mesh for the field's response in a reduced basis): 30 min on 16 vCPUs (AMD EPYC)."]}}